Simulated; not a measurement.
{"material": "amorphous Sb₄₀Se₄₇S₁₃", "nominal_atomic_percent": {"S": 13.0, "Sb": 40.0, "Se": 47.0}, "how_its_cells_were_made": "A learned potential (a NEP) cooled 6 melts of about 100 atoms (starting temperature 1200 K) at 0.7 to 2.1 K/ps, under 0.3 GPa, and another, PET-MAD, annealed them. VASP, in r²SCAN+rVV10 without spin, then relaxed each glass's atoms and volume at 0 K. The melts were cooled under a load, which was chosen to bring six trial glasses near their measured densities. So fast a quench leaves more disorder than a real glass has, and the composition may really crystallise or unmix.", "cell": "Number 5 of 6. One cell's values scatter about the glass's.", "atoms_in_the_cell": {"S": 13, "Sb": 40, "Se": 47}, "structure": {"method": "A learned potential's quench, last relaxed in r²SCAN+rVV10 by our DFT code.", "cubic_cell_side_angstrom": 14.474, "positions_angstrom": {"S": [[8.01, 2.38, 6.86], [8.19, 13.06, 7.31], [0.66, 1.62, 12.48], [2.7, 10.35, 11.93], [2.89, 12.27, 4.02], [9.24, 3.99, 12.31], [11.96, 10.64, 1.54], [2.12, 10.71, 1.14], [6.11, 10.27, 12.17], [9.6, 14.4, 13.16], [12.51, 8.55, 9.17], [9.52, 9.91, 7.27], [9.46, 12.81, 1.72]], "Sb": [[0.2, 8.48, 6.93], [0.27, 10.13, 2.65], [2.7, 5.37, 0.93], [7.73, 1.12, 12.13], [9.66, 3.73, 9.81], [3.26, 14.03, 5.76], [1.3, 11.69, 13.44], [7.61, 4.08, 1.41], [12.9, 5.03, 7.5], [4.46, 2.67, 4.06], [6.81, 8.43, 7.22], [13.72, 0.26, 5.8], [11.55, 4.53, 12.9], [7.31, 8.8, 10.64], [5.04, 5.16, 11.59], [7.19, 0.6, 8.39], [10.62, 3.17, 4.85], [12.1, 8.4, 0.49], [10.98, 7.65, 10.87], [0.82, 9.69, 10.5], [0.13, 4.04, 4.36], [7.53, 12.21, 0.22], [1.1, 4.88, 11.73], [8.47, 7.67, 3.12], [5.38, 6.43, 3.67], [11.51, 10.77, 8.47], [11.51, 11.72, 13.84], [10.68, 7.99, 6.22], [2.73, 5.42, 8.37], [3.98, 0.28, 11.64], [9.22, 0.7, 1.09], [6.18, 8.67, 14.06], [6.45, 4.15, 7.46], [12.76, 0.82, 12.54], [10.66, 13.02, 4.86], [3.87, 9.61, 5.04], [1.13, 1.92, 0.45], [6.04, 12.04, 6.72], [0.78, 13.98, 9.26], [4.41, 13.56, 2.4]], "Se": [[5.71, 0.07, 4.44], [6.66, 0.51, 0.61], [7.06, 3.61, 3.88], [9.66, 9.86, 11.21], [13.06, 9.7, 12.87], [9.64, 5.64, 1.9], [11.47, 2.84, 7.32], [4.73, 6.77, 9.63], [12.9, 10.26, 6.22], [5.75, 5.85, 1.0], [4.25, 8.56, 2.68], [1.45, 8.44, 4.6], [5.62, 10.46, 8.7], [13.14, 13.61, 0.06], [2.86, 3.54, 10.24], [6.27, 13.56, 11.33], [5.86, 11.47, 2.04], [14.27, 7.73, 1.69], [9.27, 0.71, 9.96], [4.54, 7.36, 6.32], [6.87, 10.09, 5.14], [0.82, 12.84, 6.91], [3.17, 13.56, 13.81], [12.77, 2.32, 3.64], [12.78, 5.85, 4.99], [7.28, 6.83, 12.51], [3.54, 2.96, 0.32], [0.25, 4.38, 0.78], [9.5, 0.85, 4.27], [1.84, 1.21, 4.32], [12.05, 2.46, 14.41], [2.78, 6.51, 12.83], [3.23, 13.3, 9.63], [8.46, 9.49, 0.56], [12.3, 3.6, 10.6], [3.16, 5.09, 3.89], [11.55, 13.75, 7.17], [2.05, 9.82, 8.19], [4.29, 2.82, 6.76], [10.59, 8.96, 3.79], [13.98, 12.09, 10.5], [13.05, 13.2, 3.8], [9.45, 6.46, 9.17], [6.57, 3.42, 9.97], [0.55, 3.61, 6.97], [8.48, 6.59, 5.64], [0.69, 6.46, 9.69]]}}, "density": {"method": "The volume that VASP's r²SCAN+rVV10 gave after the learned potential's quench.", "known_error": "It was about 4% under the measured density in 32 chalcogenide glasses and films.", "g_per_cm3": 4.93}, "thermal_conductivity": {"method": "Calculated by the harmonic theory of Allen and Feldman, in r²SCAN+rVV10 without spin, by our plane-wave PAW DFT code. That relaxed the cell's atoms again at its volume, to 0.003 eV/Å, and found its force constants by perturbation theory, at 300 eV and Γ. They were interpolated to 4×4×4 wavevectors, with the long-ranged forces of the Born charges. A mode's diffusivity sums its couplings to the others by the heat flux, and we gave that sum's delta function a Gaussian's standard deviation of 0.36 meV, which is four spacings of the lower half of the modes. The modes have Bose–Einstein statistics, and the structure is frozen at every temperature. Anharmonicity, the long free paths of sound waves, any electrons' heat and a film's interfaces are left out.", "known_error": "It usually reads low, and it failed its check on changes. For about 35 chalcogenide glasses and films at room temperature, it gave a median of about 0.75 of the measured value, and 0.6 to 1.15 for eight in ten. Most bulk selenides read about 0.7, as did Ge₂Sb₂Te₅, the best-measured film, while one laboratory's films and two Te-rich glasses mostly read high. It followed the changes among bulk Ge–Ga–Se glasses, but among like tellurides it did worse than assuming none. Other temperatures are unchecked, and many such glasses soften or crystallise below 600 K.", "at_300_k_w_per_m_k": 0.176, "along_x_y_and_z_at_300_k_w_per_m_k": [0.176, 0.169, 0.183], "by_temperature_w_per_m_k": {"100 K": 0.156, "150 K": 0.167, "200 K": 0.172, "250 K": 0.174, "300 K": 0.176, "400 K": 0.177, "500 K": 0.178, "600 K": 0.178}}, "dielectric_response": {"method": "Perturbation theory in r²SCAN+rVV10 by our DFT code, on one shifted k-point, with the ions' part from the harmonic modes at Γ. One soft mode can dominate that part in a cell.", "known_error": "These weren't checked against measurements, and defect levels in a quenched cell's gap can inflate them. In 99 chalcogenide cells the electronic constant was a median 6% above that of a method in VASP, and the static one 9%.", "electronic_dielectric_constant": 9.85, "static_dielectric_constant": 38.7, "mean_born_charges_e": {"S": -2.23, "Sb": 3.24, "Se": -2.14}}, "notes_on_the_results": {"remarks": ["1 of the 6 melts showed Bragg peaks at first, and ended amorphous only when cooled again, faster."]}, "run_times": ["r²SCAN+rVV10 relaxation, perturbation theory with a field and Allen–Feldman sums in our DFT code (100 atoms): 1,166 s on 16 vCPUs (AMD EPYC)."]}